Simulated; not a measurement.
{"formula": "Ba2EuSbO6", "space_group": "C2/m", "property": "the electronic and static permittivities, Born charges and optical vibrations at Γ", "method": {"name": "the dielectric response, starting from the crystal as relaxed in HSE06+D3", "program": "Our DFT code for the ground state", "in_general": "Perturbation theory gives the electronic permittivity and, except in most magnets, the Born charges. Where it can't take the ground state's functional, another stands in. Harmonic vibrations give the ions' part. Against measurements, r²SCAN's electronic permittivity was typically 5% off (HSE06's 2%), at worst 31% high or 66% low, and the top frequency 3%. Across 120 crystals, r²SCAN's static permittivity was typically 4% off below 20, and 21% above. Our DFT code gives the electrons' response and force constants. A repeat uses VASP. Our own scripts take slopes where runs give only forces or Berry phases, impose symmetry and sum rules, find the modes, and apply Gonze and Lee's formulas."}, "structure": {"cell": {"a": 10.297, "b": 5.932, "c": 5.978, "beta": 125.38}, "sites": [["Ba", "4i", 0.2492, 0, 0.7478], ["Eu", "2a", 0, 0, 0], ["Sb", "2d", 0, 0.5, 0.5], ["O", "4i", 0.2667, 0, 0.2248], ["O", "8j", 0.0214, 0.265, 0.2891]], "relaxed_in": "HSE06+D3", "starting_structure": "a measured one from the Crystallography Open Database"}, "values": {"electronic_permittivity": null, "static_permittivity": null, "refractive_index": null, "birefringence": null, "lowest_optical_vibration_at_Γ_in_cm⁻¹": null, "highest_vibration_at_Γ_without_the_longitudinal_shift_in_cm⁻¹": null, "highest_vibration_at_Γ_with_the_longitudinal_shift_in_cm⁻¹": null}, "notes_on_the_results": {"notes": ["Permittivity: no result. Its electrons found their state only from a start with a U, so the response's own runs could settle in another."]}}